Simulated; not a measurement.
{"formula": "C20H22O4", "space_group": "C2", "property": "orbital make-up of the electronic states", "method": {"name": "r²SCAN+rVV10, with Löwdin's projections of the states", "program": "our DFT code", "known_error": "In our tests on 61 crystals, our DFT code and VASP agreed within 0.05 eV on a centre and 1 point on a share nine times in ten, but another choice of orbitals often changes a share by 10 to 60% of itself, and typically moves a centre by 0.1 eV, or by 0.3 for an early metal's d and 0.7 for a metal's p."}, "notes": ["Our DFT code projects the states on free atoms' orbitals, made orthogonal by Löwdin's method, and our own script averages over energy, so counts and shares are approximate.", "A shell's centre is the mean energy of the middle 80% of its filled states, over all its element's atoms, and its marks are the means around their 10% and 90% points. Its count includes its share of the bonds, so a formally empty shell has one too.", "Energies are from the valence-band top, and states are counted down to −12 eV. A shell may have gaps between its marks, so its centre is a mean and needn't be a level. Weight in a distant band can pull a mark far out, and the centre too.", "The shares of the highest filled and the lowest empty state are means over any states that are degenerate with them. Those within 0.3 eV can differ, since a flatter band nearby can outweigh that state.", "The rest of the states lies in shells that aren't named, such as most elements' outer s, or in no orbital, as between the atoms."], "caution": "Some of these results are doubtful; see the notes after them.", "values": {"filled_shells": {"C 2p": {"electrons_per_atom": 2.8, "centre_eV": -4.48, "lower_mark_eV": -9.1, "upper_mark_eV": -1.4}, "H 1s": {"electrons_per_atom": 0.8, "centre_eV": -5.11, "lower_mark_eV": -11.4, "upper_mark_eV": -2.3}, "O 2p": {"electrons_per_atom": 4.5, "centre_eV": -3.21, "lower_mark_eV": -6.6, "upper_mark_eV": -0.3}}, "shares_within_0.3_eV_of_the_valence_band_top_percent": {"O 2p": 60, "C 2p": 31, "H 1s": 4, "the rest": 5}, "shares_within_0.3_eV_of_the_conduction_band_bottom_percent": {"C 2p": 62, "O 2p": 36, "the rest": 2}, "shares_of_the_highest_filled_state_percent": {"O 2p": 59, "C 2p": 32, "H 1s": 5, "the rest": 4}, "shares_of_the_lowest_empty_state_percent": {"C 2p": 63, "O 2p": 35, "the rest": 2}}, "structure": {"cell": {"a": 10.099, "b": 6.339, "c": 12.693, "beta": 92.92}, "sites": [["C", "4c", 0.0508, 0, 0.0431], ["C", "4c", 0.0505, 0.6147, 0.683], ["C", "4c", 0.0749, 0.1704, 0.1041], ["C", "4c", 0.1178, 0.2405, 0.655], ["C", "4c", 0.1384, 0.8125, 0.0601], ["C", "4c", 0.1694, 0.4638, 0.6768], ["C", "4c", 0.1778, 0.1725, 0.1904], ["C", "4c", 0.2252, 0.8056, 0.1562], ["C", "4c", 0.2448, 0.9712, 0.2216], ["C", "4c", 0.2538, 0.5292, 0.5845], ["H", "4c", 0.0121, 0.599, 0.3896], ["H", "4c", -0.0101, 0.5737, 0.7487], ["H", "4c", 0.0198, 0.3166, 0.0925], ["H", "4c", 0.0585, 0.2396, 0.5806], ["H", "4c", 0.0545, 0.1855, 0.7165], ["H", "4c", 0.0825, 0.778, 0.691], ["H", "4c", 0.1607, 0.9249, 0.4217], ["H", "4c", 0.1985, 0.1275, 0.649], ["H", "4c", 0.1933, 0.5173, 0.511], ["H", "4c", 0.2113, 0.1911, 0.407], ["H", "4c", 0.2269, 0.1548, 0.8297], ["O", "4c", 0.1405, 0.6709, 0.9945], ["O", "4c", 0.203, 0.3394, 0.2358]], "relaxed_in": "r²SCAN+rVV10", "starting_structure": "a measured one from the Crystallography Open Database"}, "ground_state": {"method": "r²SCAN+rVV10", "program": "our DFT code", "energy_above_hull_meV_per_atom": 205, "magnetic_order": "none"}, "notes_on_the_results": {"notes": ["What a shell has below the lowest energy that is counted, as in the 2s bands of N, O and F, is left out, so its count can be short. That limit may run through a band here, so the marks and centres of H 1s may depend on it.", "The remaining notes are on the crystal's structure and ground state.", "Its volume ends 7% smaller than in the measured structure from which it began. The calculation leaves out thermal and zero-point expansion.", "In our tests on crystals of molecules, so narrow a gap in r²SCAN+rVV10 was typically 25 to 40% narrower than HSE06's, which may itself be too narrow."]}, "run_times": {"this_property": ["Our DFT code, r²SCAN+rVV10 single point with density of states (46 atoms, 75 k-points, 605-point k-mesh for the density of states): 3.1 min on 16 vCPUs (Intel Xeon)."]}}